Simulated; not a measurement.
{"formula": "Np2BrCl5", "space_group": "Pm", "property": "magnetic ground state among collinear orders", "method": {"name": "r²SCAN+U (U = 1 eV on Np)", "program": "dft", "known_error": "Our tests don't give its error for the magnetic order of a compound of Np or Pu, and it can choose the wrong order, or give one to a crystal that really has none."}, "notes": ["The moments are spins alone, and a site's is that within a sphere whose radius is about 0.4 of its atom's shortest bond.", "A label such as Np1 counts that element's sites, in the structure's order.", "The values with spin–orbit coupling rest on a further run, with no atom moved and the spins started along c. All the others leave it out. A small change in an actinide's spin doesn't show that the coupling matters little.", "The moments on neptunium are the spins alone, without the orbital moment, which opposes the spin and is usually as large or larger. The real moments on neptunium, and their order, may be quite different, or they may vanish.", "With spin–orbit coupling a gap in r²SCAN+U is usually too narrow, so it needn't be nearer the real one than the gap without."], "caution": "Some of these results are doubtful; see the notes after them.", "values": {"magnetic_order": "ferromagnetic", "kind_of_order_is_decided_in_this_method": true, "net_moment_μB_per_formula_unit": 8.0, "magnetisation_T": 0.44, "site_moments_μB": {"Np1": 3.78, "Np2": 3.78}, "with_spin_orbit": {"sizes_of_spin_moments_μB": {"Np": 3.65}, "net_spin_moment_μB_per_formula_unit": 7.77}, "without_it_on_the_same_k_points": {"sizes_of_spin_moments_μB": {"Np": 3.78}, "net_spin_moment_μB_per_formula_unit": 8.0}, "list_of_orders": [{"order": "parallel spins", "energy_meV_per_magnetic_atom": 0}, {"order": "spins opposed in none of the Np1–Np1 pairs at 4.32 Å, all of the Np1–Np2 pairs at 4.83 Å, none at 4.85 Å, none at 4.95 Å and all of the Np1–Np1 pairs at 7.45 Å", "energy_meV_per_magnetic_atom": 1.1}, {"order": "spins opposed in none of the Np1–Np1 pairs at 4.32 Å, none of the Np1–Np2 pairs at 4.83 Å, all at 4.85 Å, none at 4.95 Å and all of the Np1–Np1 pairs at 7.45 Å", "energy_meV_per_magnetic_atom": 1.1}, {"order": "spins opposed in all of the Np1–Np1 pairs at 4.32 Å, half of the Np1–Np2 pairs at 4.83 Å, half at 4.85 Å, half at 4.95 Å and all of the Np1–Np1 pairs at 7.45 Å", "energy_meV_per_magnetic_atom": 1.2}]}, "structure": {"cell": {"a": 7.449, "b": 4.32, "c": 7.586, "beta": 118.64}, "sites": [["Np", "1a", 0, 0, 0], ["Np", "1b", 0.3364, 0.5, 0.6686], ["Br", "1a", 0.389, 0, 0.4125], ["Cl", "1a", 0.0613, 0, 0.6372], ["Cl", "1a", 0.5804, 0, 0.9404], ["Cl", "1b", 0.2729, 0.5, 0.0176], ["Cl", "1b", 0.7627, 0.5, 0.7358], ["Cl", "1b", 0.977, 0.5, 0.2502]], "relaxed_in": "r²SCAN+U (U = 1 eV on Np)", "starting_structure": "a calculated one from the Open Quantum Materials Database"}, "ground_state": {"method": "r²SCAN+U", "program": "dft", "energy_above_hull_meV_per_atom": 3}, "notes_on_the_results": {"notes": ["By their coarse meshes of k-points, the list's energies can be several meV off.", "This is the lowest state found from 16 collinear starts. The list's distances and energies, per Np, are from rougher runs with fewer k-points, on the structure relaxed from parallel spins. With the full k-points, and relaxed only where that promised a gain, the best other state lies 1.1 meV per Np higher. The list leaves out further states, from +1.1 up.", "An order of the f orbitals shifts atoms by up to 0.02 Å, which is averaged out in the structure that is given. Before that averaging, Np1 has 8 Cl at 2.89 to 3.00 Å; Np2 has 7 Cl at 2.89 to 3.02 Å.", "The electrons with a U may settle in several states, and this is the lowest that a search found in this cell. The orbitals with a U have less symmetry than the starting structure, and the atoms were free to follow."]}}